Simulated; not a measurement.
{"reaction": "ZnCl2 + H2S → ZnCl(SH) + HCl", "what": "Exchange of Cl in zinc dichloride with H2S, in the gas", "ligands": {"SH": "sulfanyl"}, "about": "Each species is calculated as one uncharged molecule in vacuum, in its lowest form found, whatever its form in a real solid, liquid or vapour. Molecules are chosen to fill series, and some have never been made.", "series": ["Exchange of X in ZnX2 with H2S, in the gas", "Exchange of Cl in ZnCl2 with a co-reactant, in the gas"], "method": {"program": "The DFT code, in Gaussian basis sets, with all electrons and scalar relativity (X2C).", "structures": "Shapes, conformers and spins were searched with the learned potential OrbMol-v2. The lowest few of each spin were then relaxed in PBE0-D3(BJ), which also gave the harmonic vibrations. That used x2c-TZVPPall on C and H, and the energies' basis on other atoms.", "energies": "Single points on those structures, each with a search for lower electronic states, in x2c-TZVPPall (quadruple zeta from K on) with added diffuse functions, and with no counterpoise correction. Open shells are unrestricted, and so is a singlet where that lowers it. Each species has the spin that is lowest in ωB97M-V, which is the main method. ωB97M(2) is a double hybrid.", "CCSD(T)": "On restricted Hartree–Fock orbitals, in x2c-TZVPPall, plus MP2's change on going to x2c-QZVPPall with added diffuse functions. Hf to Hg instead have cc-pwCVTZ-PP and cc-pwCVQZ-PP, with core potentials. The valence is correlated, with any shells just under it, and the rest is frozen. It isn't extrapolated to a complete basis.", "thermal_terms": "An ideal gas at 1 bar, of rigid rotors with PBE0-D3(BJ)'s unscaled harmonic vibrations. The entropy of modes under about 100 cm⁻¹ is damped by Grimme's formula. Only one conformer counts, so entropies and free energies of floppy molecules are rough. All the methods share these terms, and the spin–orbit shift.", "charges_and_bond_orders": "Intrinsic charges and spin populations come from the DFT code's own form of intrinsic atomic orbitals, and bond orders are Wiberg–Mayer indices in similar orbitals.", "spin_orbit_coupling": "Only degenerate radicals' first-order lowering is counted, from their PBE0 orbitals, or for a free atom from the DFT code's built-in PBE atom."}, "check_against_measurements": "This reaction counts as unchecked, as the check had too few cases like it. On 30 measured exchange enthalpies (nearly all the mean, per ligand, of replacing all of a centre's halides, methyls or hydrides with HF or water), ωB97M-V is off by a mean of 5 kJ/mol (11%), and passes the marks that were set beforehand.", "check_of_the_search": "Of 139 random reactions that were searched again, with 2.5 times the effort and other random starts, 0 of 263 species and 2 of 32 saddles came out over 4 kJ/mol lower. The largest fall in a barrier was 41 kJ/mol (13%). The reaction enthalpies moved by a mean of 0.1 kJ/mol (0.04%). That leaves out 1 whose repeat hadn't ended.", "products_less_reactants": {"enthalpy_at_298_K_kJ_per_mol": {"ωB97M-V": 30.8, "PBE0-D3(BJ)": 28.0, "r²SCAN-D4": 28.8, "ωB97M(2)": 29.3, "CCSD(T)": 28.5}, "agreement": "The 5 values agree on its sign. They span 3 kJ/mol, or 9% of ωB97M-V's.", "its_parts_kJ_per_mol": {"ωB97M-V electronic energy": 32.5, "spin–orbit shift": 0.0, "PBE0-D3(BJ) zero-point energy": -2.1, "heating to 298 K": 0.4}, "PBE0-D3(BJ)_entropy_at_298_K_J_per_mol_K": 11, "ωB97M-V_Gibbs_energy_at_1_bar_kJ_per_mol": {"298 K": 28, "500 K": 25, "700 K": 23}, "D3(BJ)_dispersion's_part_of_PBE0's_value_kJ_per_mol": -0.9}, "barrier": {"path": "One step, in the reactant's spin, in which one molecule of the co-reactant binds to the centre, and passes a hydrogen to the leaving ligand's donor atom. No other mechanism was searched, and one may be faster. Any complex of the two reactants isn't calculated here. Where a Lewis acid meets a base such as NH3 or H2O, the barrier from their complex can be higher by 100 kJ/mol or more.", "search": "It's the lowest found in 16 tries with the learned potential OrbMol-v2, refined in PBE0-D3(BJ). It was followed downhill to both sides in PBE0-D3(BJ) too.", "check_against_measurements": "This kind of step is unchecked, as the check had no such case. A check on 9 measured activation energies (of β-hydride elimination from alkyls of B, Al and Ga, and of the decay of SiH4, Si2H6 and GeH4) missed its marks, as only 5 gave a saddle in PBE0. With ωB97M-V added for such saddles, 9 of the same cases give one, and ωB97M-V is off by a mean of 10 kJ/mol (6.3%), and most on Si2H6, whose saddle lies under its products. Its changes between like molecules are 83% off, and too few are clear for a verdict.", "from_the_separate_reactants_to_the_saddle_without_tunnelling": {"enthalpy_at_298_K_kJ_per_mol": {"ωB97M-V": 35.0, "PBE0-D3(BJ)": 15.4, "r²SCAN-D4": 10.8, "ωB97M(2)": 36.6, "CCSD(T)": 30.9}, "agreement": "The 5 values agree on its sign. They span 26 kJ/mol, or 74% of ωB97M-V's.", "its_parts_kJ_per_mol": {"ωB97M-V electronic energy": 42.1, "spin–orbit shift": 0.0, "PBE0-D3(BJ) zero-point energy": -2.6, "heating to 298 K": -4.5}, "PBE0-D3(BJ)_entropy_at_298_K_J_per_mol_K": -124, "ωB97M-V_Gibbs_energy_at_1_bar_kJ_per_mol": {"298 K": 72, "500 K": 97, "700 K": 122}, "D3(BJ)_dispersion's_part_of_PBE0's_value_kJ_per_mol": -8.9}, "saddle_in_PBE0-D3(BJ)": {"imaginary_wavenumber_cm⁻¹": 432, "breaking": [{"bond": "S–H", "length_Å": 1.749, "order": 0.42}, {"bond": "Zn–Cl", "length_Å": 2.438, "order": 0.17}], "forming": [{"bond": "Cl–H", "length_Å": 1.496, "order": 0.54}, {"bond": "Zn–S", "length_Å": 2.272, "order": 0.41}], "moving_hydrogen's_intrinsic_charge_e": 0.18, "centre's_intrinsic_charge_e": 1.32, "atoms_Å": "Zn 0.000 0.000 0.000; Cl 2.062 0.816 1.013; Cl -1.511 1.245 -0.739; S 0.916 -2.031 0.443; H 1.908 -0.669 0.914; H 1.482 -2.123 -0.773"}}, "rates": {"method": "Transition-state theory for this one path, with no tunnelling or recrossing, for a free precursor molecule in 100 Pa of the co-reactant. It's capped where the step or its reverse would outrun the collisions of hard spheres 5 Å across. Where the two bind by over about 90 kJ/mol, most of the precursor can be held as their complex, and reacts more slowly than this. It's the forward rate alone, in the high-pressure limit, so a small molecule at a reactor's pressure can be far slower, and a surface far faster. The rates aren't checked against measurements, and an error of 10 kJ/mol changes one 8-fold at 300 °C. The methods share their entropies, whose error can be tenfold too, and isn't in the spread.", "200 °C": {"log10_of_the_rate_per_s": {"ωB97M-V": -0.4, "PBE0-D3(BJ)": 1.8, "r²SCAN-D4": 2.3, "ωB97M(2)": -0.6, "CCSD(T)": 0.1}, "spread_across_methods_in_powers_of_ten": 2.9, "in_ωB97M-V": {"set_by": "the saddle", "ΔH_kJ_per_mol": 35, "log10_of_the_prefactor_of_exp(−ΔH/RT)_per_s": 3.5}}, "300 °C": {"log10_of_the_rate_per_s": {"ωB97M-V": 0.4, "PBE0-D3(BJ)": 2.1, "r²SCAN-D4": 2.6, "ωB97M(2)": 0.2, "CCSD(T)": 0.7}, "spread_across_methods_in_powers_of_ten": 2.4, "in_ωB97M-V": {"set_by": "the saddle", "ΔH_kJ_per_mol": 36, "log10_of_the_prefactor_of_exp(−ΔH/RT)_per_s": 3.6}}, "400 °C": {"log10_of_the_rate_per_s": {"ωB97M-V": 0.9, "PBE0-D3(BJ)": 2.4, "r²SCAN-D4": 2.8, "ωB97M(2)": 0.8, "CCSD(T)": 1.2}, "spread_across_methods_in_powers_of_ten": 2.0, "in_ωB97M-V": {"set_by": "the saddle", "ΔH_kJ_per_mol": 37, "log10_of_the_prefactor_of_exp(−ΔH/RT)_per_s": 3.8}}}, "species": [{"species": "ZnCl2", "name": "zinc dichloride", "formula": "Cl2Zn", "spin": "singlet", "starts_relaxed": {"by the learned potential": 8, "by DFT, until clearly higher": 3}, "in_PBE0-D3(BJ)": {"bonds_to_the_centre": [{"ligand": "Cl", "count": 2, "distances_Å": {"Zn–Cl": 2.066}, "bond_order": 0.51, "relaxed_force_constant_N_per_m": 273, "ligand's_intrinsic_charge_e": -0.67}], "angles_degrees": {"Cl–Zn–Cl": [180]}, "centre's_charge_e": {"intrinsic": 1.34, "Bader": 1.11}, "dipole_moment_D": 0.0, "highest_filled_level_eV": -9.17, "orbital_gap_eV": 7.49, "zero_point_energy_kJ_per_mol": 6.6, "entropy_at_298_K_J_per_mol_K": 274, "strongest_harmonic_infrared_bands_[cm⁻¹,km/mol]": [[109, 24], [519, 76]], "atoms_Å": "Zn 0.000 0.000 0.000; Cl 1.932 -0.176 0.710; Cl -1.933 0.175 -0.709"}}, {"species": "H2S", "name": "hydrogen sulfide", "formula": "H2S", "smiles": "S", "spin": "singlet"}, {"species": "ZnCl(SH)", "name": "chloro(sulfanyl)zinc", "formula": "HClSZn", "spin": "singlet", "starts_relaxed": {"by the learned potential": 24, "by DFT, until clearly higher": 3}, "in_PBE0-D3(BJ)": {"bonds_to_the_centre": [{"ligand": "Cl", "count": 1, "distances_Å": {"Zn–Cl": 2.078}, "bond_order": 0.47, "relaxed_force_constant_N_per_m": 260, "ligand's_intrinsic_charge_e": -0.69}, {"ligand": "SH", "count": 1, "distances_Å": {"Zn–S": 2.135}, "bond_order": 0.63, "relaxed_force_constant_N_per_m": 228, "ligand's_intrinsic_charge_e": -0.57}], "angles_degrees": {"Cl–Zn–S": [179]}, "centre's_charge_e": {"intrinsic": 1.26, "Bader": 0.98}, "dipole_moment_D": 1.18, "highest_filled_level_eV": -7.77, "orbital_gap_eV": 6.39, "zero_point_energy_kJ_per_mol": 26.4, "entropy_at_298_K_J_per_mol_K": 304, "strongest_harmonic_infrared_bands_[cm⁻¹,km/mol]": [[105, 18], [349, 1], [495, 65], [668, 2], [2697, 3]], "atoms_Å": "Zn 0.000 0.000 0.000; Cl 0.934 -1.739 -0.650; S -0.976 1.790 0.634; H -0.421 1.736 1.858"}}, {"species": "HCl", "name": "hydrogen chloride", "formula": "HCl", "smiles": "Cl", "spin": "singlet"}], "run_times": ["search over shapes, conformers and spins, with the learned potential OrbMol-v2, 4 runs (2 to 4 atoms): 9 to 24 s each on 4 vCPUs (AMD EPYC, Intel Xeon).", "PBE0-D3(BJ) relaxations and vibrations, in the DFT code, 4 runs (2 to 4 atoms): 4 to 96 s each on 4 vCPUs (AMD EPYC).", "single points in four functionals, with PBE0's charges and bond orders, in the DFT code, 5 runs (2 to 6 atoms): 8 to 56 s each on 4 vCPUs (AMD EPYC).", "CCSD(T) in a triple-zeta basis, and MP2 in a quadruple-zeta one, in the DFT code, 3 runs (2 to 3 atoms): 3 to 9 s each on 4 vCPUs (AMD EPYC).", "CCSD(T) in a triple-zeta basis, and MP2 in a quadruple-zeta one, in the DFT code, 2 runs (4 to 6 atoms): 12 to 46 s each on 8 vCPUs (AMD EPYC).", "search for the saddle point, with the learned potential OrbMol-v2 (6 atoms): 41 s on 4 vCPUs (Intel Xeon).", "PBE0-D3(BJ) saddle search and vibrations, in the DFT code (6 atoms): 227 s on 4 vCPUs (AMD EPYC)."]}